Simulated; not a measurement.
{"formula": "YSi2", "space_group": "P6/mmm", "property": "lattice thermal conductivity", "of": {"temperature_K": 300}, "method": {"name": "the phonons' Boltzmann equation with three-phonon, four-phonon and isotope scattering but none by electrons, and wave-like tunnelling between branches, on forces from r²SCAN", "program": "The DFT code, phono3py 4.13 and FourPhonon 1.3, with our own scripts for the force constants", "known_error": "In our test on six metals, against the lattice's part in published calculations that have the electrons' scattering, three came within 15% and three were about 2 to 4 times too high, and four carbides and nitrides that we checked for their high values were 4 to 9 times too high."}, "notes": ["The conductivity is a mean over directions, for the perfect lattice as it is at 0 K, whether or not that survives to this temperature.", "The force constants were fitted to the forces in 78 randomly displaced supercells, without the long-range forces of Born charges, which need a gap.", "In r²SCAN the crystal has no gap, or one of under 0.1 eV. Heat that electrons carry, which is most of a good metal's, is left out, and so is their scattering of phonons. In our test, InAs, InSb and black phosphorus, whose calculated gaps are under 0.1 eV, came within 13% of their measured conductivities. Cu, TiC and θ-TaN came within 15% of the lattice's part in published calculations that have that scattering, but W was 4 times as high. Al was about 2 to 3.5 times as high as published even without it. TiN, HfN, TaC and NbC, which were checked for their high values, were 4 to 9 times as high as published lattice parts.", "The strongest bonds set the cubic forces' share, which says little of a loosely held atom.", "The carriers' medians are weighted by the heat that each mode carries, and that of the free path needn't be the product of the other two. These medians follow whichever modes still carry the heat, so more scattering can raise them.", "Branches are counted from the lowest at each wavevector.", "The phonons' mesh has 5,491 wavevectors, and a listed mode's share of the heat is that of all its equivalent wavevectors together. The modes nearest Γ also stand for the longer waves that the mesh misses, so their shares, and those of the lowest frequencies, depend on the mesh.", "Tunnelling between branches is in the conductivity, and is left out of the shares of the heat and of the medians. Tunnelling isn't calculated again for any figure in grains, with one isotope or without four-phonon scattering.", "The grains' walls are taken to scatter every phonon.", "The heat capacity and the diffusivity too are the vibrations' alone.", "The supercells' electrons are smeared by 0.2 eV, which weakens any anomaly that comes from the Fermi surface.", "Wavevectors q are in the reciprocal axes of the conventional cell.", "The remaining notes are on the crystal's structure and ground state.", "A real form can lie above another if it is made at high pressure or temperature. DFT can also misrank two forms, as r²SCAN puts rutile above anatase, and hcp Co above bcc."], "caution": "Some of these results are doubtful; see the notes after them.", "structure": {"cell": {"a": 4.066, "c": 4.002}, "sites": [["Y", "1a", 0, 0, 0], ["Si", "2d", "1/3", "2/3", 0.5]], "relaxed_in": "r²SCAN", "starting_structure": "a calculated one from the Materials Project"}, "values": {"conductivity_W_per_m_K": 3.1, "conductivity_by_axis_W_per_m_K": {"a": 3.2, "b": 3.2, "c": 2.7}, "isotopically_pure_conductivity_W_per_m_K": 3.1, "conductivity_in_100_nm_grains_W_per_m_K": 2.8, "lattice_thermal_diffusivity_mm2_per_s": 1.6, "isochoric_heat_capacity_MJ_per_m3_K": 1.96, "heat_carriers": {"median_free_path_nm": 5.1, "median_speed_km_per_s": 3.1, "median_lifetime_ps": 1.2, "percent_of_heat_capacity_that_carries_half_the_heat": 6.5}, "frequency_below_which_heat_is_carried_cm-1": {"50%": 84, "90%": 254}, "percent_of_heat_by_frequency_cm-1": {"0 to 50": 22, "50 to 100": 39, "100 to 150": 14, "150 to 200": 6, "200 to 250": 7, "250 to 300": 7, "over 300": 4}, "percent_of_heat_by_branch": {"1": 34, "2": 23, "3": 16, "4": 3, "5": 5, "6": 7, "7 to 9": 13}, "modes_that_carry_the_most_heat": [{"branch": 2, "at": "q = (1/17, 0, 0)", "equivalent_wavevectors": 6, "frequency_cm-1": 19, "speed_km_per_s": 3.4, "lifetime_ps": 19, "percent_of_heat": 1.2}, {"branch": 3, "at": "q = (1/17, 0, 1/19)", "equivalent_wavevectors": 12, "frequency_cm-1": 40, "speed_km_per_s": 5.4, "lifetime_ps": 3.9, "percent_of_heat": 1.1}, {"branch": 2, "at": "q = (1/17, 0, 1/19)", "equivalent_wavevectors": 12, "frequency_cm-1": 20, "speed_km_per_s": 3.0, "lifetime_ps": 12, "percent_of_heat": 1.0}, {"branch": 1, "at": "q = (1/17, 0, 1/19)", "equivalent_wavevectors": 12, "frequency_cm-1": 15, "speed_km_per_s": 3.2, "lifetime_ps": 9.6, "percent_of_heat": 0.9}, {"branch": 2, "at": "q = (2/17, 1/17, 2/19)", "equivalent_wavevectors": 24, "frequency_cm-1": 53, "speed_km_per_s": 3.4, "lifetime_ps": 5.5, "percent_of_heat": 0.9}, {"branch": 2, "at": "q = (2/17, 1/17, 3/19)", "equivalent_wavevectors": 24, "frequency_cm-1": 58, "speed_km_per_s": 3.2, "lifetime_ps": 5.8, "percent_of_heat": 0.8}, {"branch": 3, "at": "q = (1/17, 0, 2/19)", "equivalent_wavevectors": 12, "frequency_cm-1": 58, "speed_km_per_s": 5.0, "lifetime_ps": 3.9, "percent_of_heat": 0.7}, {"branch": 3, "at": "q = (1/17, 0, 0)", "equivalent_wavevectors": 6, "frequency_cm-1": 28, "speed_km_per_s": 5.0, "lifetime_ps": 4.6, "percent_of_heat": 0.7}], "heat_capacity_weighted_anharmonic_linewidth_percent_of_frequency": 5.3, "cubic_forces_at_classical_thermal_displacements_percent_of_harmonic": 24, "four_phonon_percent_of_heat_carrying_phonons_scattering": 4, "tunnelling_percent_of_conductivity": 5}, "ground_state": {"method": "r²SCAN", "program": "dft", "energy_above_hull_meV_per_atom": 96, "magnetic_order": "none"}, "notes_on_the_results": {"notes": ["The conductivity would be 6% higher without four-phonon scattering, and 22% lower in the relaxation-time approximation.", "Our own correction for the longest sound waves, which phono3py's mesh samples poorly, gives 3% of the conductivity.", "At 300 K its phonons are strongly damped. Heat then also shifts their frequencies, which is left out, and can change the value by a third or more.", "The fitted force constants give no imaginary phonon.", "Its harmonic spectrum, by frozen waves, leaves it unsettled whether any mode is imaginary. The lowest came out at 17i cm⁻¹ at q = (1/8, 1/8, 0).", "The remaining notes are on the crystal's structure and ground state.", "Another structure of this formula, one from the Materials Project in space group I4_1/amd, lies 17 meV per atom below the crystal."]}, "run_times": {"this_property": ["Drawing of randomly displaced supercells: 1 s on 4 vCPUs (Intel Xeon).", "r²SCAN single point, 82 runs: from 10 s (18 atoms, 108 k-points) to 29 s (30 atoms, 80 k-points) on 16 vCPUs (AMD EPYC), summing to 25 min.", "phono3py and FourPhonon, phonon Boltzmann transport with three-phonon scattering and randomly sampled four-phonon processes, after a fit of force constants to given forces (3 atoms, 5,491 three-phonon q-points): 4.1 min on 16 vCPUs (AMD EPYC).", "Together these used 7.7 vCPU-hours."]}}